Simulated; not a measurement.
{"formula": "C9H10N2", "space_group": "P2_1", "property": "Bader charges", "method": {"name": "r²SCAN+rVV10, with Bader's analysis of the density", "program": "our DFT code", "known_error": "In our tests on over 100 crystals, our DFT code's and VASP's mean charges of an element differed by 0.01 e in the median, and by about 0.3 e at most, in perchlorates, where our DFT code's match a calculation with all the electrons."}, "notes": ["Sites are numbered by element in the order of the structure's list, and are given only where an element's atoms differ by 0.05 e or more.", "A Bader charge is not an oxidation state: in a salt it's usually smaller, and in an alloy it also counts how the atoms share the space.", "Our own script averages the atoms' charges, and gives any maximum of the density on a bond between two like atoms of a non-metal or metalloid to those atoms.", "The remaining notes are on the crystal's structure and ground state.", "In a crystal of molecules, the gap in r²SCAN+rVV10 was typically 35 to 45% narrower than by G₀W₀ in our tests."], "values": {"mean_charges_e": {"C": 0.14, "H": 0.15, "N": -1.34}, "charges_of_unlike_sites_e": {"C1": 0.39, "C2": 0.35, "C3": -0.09, "C4": 0.05, "C5": 0.39, "C6": 0.34, "C7": -0.08, "C8": -0.07, "C9": -0.07, "H1": 0.47, "H2": 0.48, "H3": 0.08, "H4": 0.06, "H5": 0.04, "H6": 0.05, "H7": 0.09, "H8": 0.07, "H9": 0.06, "H10": 0.07}, "mean_basin_volumes_Å3": {"C": 10.7, "H": 6.0, "N": 14.7}}, "structure": {"cell": {"a": 5.902, "b": 7.124, "c": 9.005, "beta": 100.77}, "sites": [["C", "2a", 0.0145, 0, 0.3453], ["C", "2a", 0.1185, 0.564, 0.1474], ["C", "2a", 0.2032, 0.1124, 0.3381], ["C", "2a", 0.2053, 0.4643, 0.7634], ["C", "2a", 0.2137, 0.5401, 0.9183], ["C", "2a", 0.2634, 0.9695, 0.5657], ["C", "2a", 0.3077, 0.6775, 0.1481], ["C", "2a", 0.3606, 0.0929, 0.478], ["C", "2a", 0.368, 0.6627, 1.0027], ["H", "2a", 0.0544, 0.3224, 0.4794], ["H", "2a", 0.0682, 0.8908, 0.025], ["H", "2a", 0.0183, 0.5368, 0.2337], ["H", "2a", 0.2248, 0.1979, 0.2428], ["H", "2a", 0.2354, 0.3121, 0.7692], ["H", "2a", 0.3511, 0.5234, 0.7197], ["H", "2a", 0.3265, 0.9163, 0.6781], ["H", "2a", 0.3892, 0.7631, 0.2415], ["H", "2a", 0.509, 0.7324, 0.964], ["H", "2a", 0.5253, 0.1617, 0.51], ["N", "2a", 0.0549, 0.9139, 0.4835], ["N", "2a", 0.0642, 0.4817, 0.0082]], "relaxed_in": "r²SCAN+rVV10", "starting_structure": "a measured one from the Crystallography Open Database"}, "ground_state": {"method": "r²SCAN+rVV10", "program": "our DFT code", "energy_above_hull_meV_per_atom": 170, "magnetic_order": "none"}, "notes_on_the_results": {"notes": ["The remaining notes are on the crystal's structure and ground state.", "Its volume ends 5% smaller than in the measured structure from which it began. The calculation leaves out thermal and zero-point expansion."]}, "run_times": {"this_property": ["Our DFT code, r²SCAN+rVV10 single point with Bader charges (42 atoms, 112 k-points): 17 s on 16 vCPUs (AMD EPYC)."]}}